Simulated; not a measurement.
{"formula": "Mg2Zn4Ga3", "space_group": "P-1", "property": "optical response and colour of a metal", "method": {"name": "r²SCAN", "program": "dft", "known_error": "In our tests on 21 metals, its reflectance near 633 nm missed the measured one by 4 percentage points in the median, but by 19 to 28 in copper, TiN and AuAl₂, and in an earlier test by 38 in VN."}, "notes": ["The spectrum is that of independent particles, without local fields or spin–orbit coupling. The free electrons' damping isn't calculated, but taken as 0.1 eV. The transitions between bands are smeared by 0.1 eV, and their lifetimes, which would smooth peaks and dips, are left out.", "A reflectance is a flat surface's at normal incidence, and the colour is that of its mirror reflection in daylight. They and ε are means over polarisations. The film is free-standing and has that mean ε, and the sunlight is AM1.5G. The sphere is far smaller than the wavelength, and a value for a range is a mean over photon energy.", "The lowest plasmon is taken as the first energy at which ε₁ rises through zero with an ε₂ under 2, or under 5 if that zero is sharp. The strongest peak of energy loss can lie far higher. Over 8 eV ε₁ often grazes zero, so the plasmon can be many eV wide, and another zero could have counted. Its energy hasn't been tested against measurement.", "The remaining notes are on the crystal's structure and ground state.", "The crystal's structure is within 0.1 Å of space group C2/m."], "values": {"unscreened_plasma_energy_of_free_electrons_eV": 6.9, "least_unscreened_plasma_energy_over_polarisations_eV": 6.12, "polarisation_of_plasmon_and_onset": "in the direction in which the crystal conducts best", "lowest_plasmon_eV": 13.23, "interband_onset_eV": null, "reflectance_percent": {"450 nm": 80, "550 nm": 75, "633 nm": 74, "650 nm": 74}, "permittivity_at_633_nm": {"ε1": -24, "ε2": 36}, "interband_ε2": {"0.5 eV": 79, "0.75 eV": 57, "1 eV": 45, "1.25 eV": 64, "1.5 eV": 60, "2 eV": 35, "3 eV": 14, "5 eV": 2.2}, "plasmonic_quality_−ε1/ε2_at_633_nm": 0.66, "colour_CIELAB": {"L*": 90, "a*": 0, "b*": -3, "C*": 3}, "sunlight_absorbed_by_an_opaque_piece_percent": 23, "daylight_through_a_10_nm_film_percent": 10, "width_of_hyperbolic_range_eV": 0.0, "absorption_of_a_small_sphere_in_water_um2_per_um3": {"400 to 700 nm": 5.9, "700 to 1350 nm": 2.6}, "mean_interband_ε2_from_800_to_2500_nm": 59}, "structure": {"cell": {"a": 4.112, "b": 5.233, "c": 8.124, "alpha": 71.97, "beta": 75.51, "gamma": 66.99}, "sites": [["Mg", "2i", 0.4995, 0.2657, 0.7351], ["Zn", "2i", 0.215, 0.8556, 0.7133], ["Zn", "2i", 0.2655, 0.3794, 0.0896], ["Ga", "1a", 0, 0, 0], ["Ga", "2i", 0.1427, 0.278, 0.4393]], "relaxed_in": "r²SCAN", "starting_structure": "a calculated one from the Alexandria database"}, "ground_state": {"method": "r²SCAN", "program": "dft", "energy_above_hull_meV_per_atom": 59, "magnetic_order": "none"}, "notes_on_the_results": {"notes": ["The free electrons' plasma energy is 6.90 eV (7.4 at 3° from a, 7.1 nearly perpendicular to the ac plane and 6.1 at 14° from c). The plasmon is given for light polarised in the direction in which the crystal conducts best. That polarisation's ε₁ first rises through zero at 2.13 eV, but with an ε₂ of 33 that is too damped to count as a plasmon. The lowest zero that is sharp, or has little loss, is the plasmon at 13.23 eV.", "Up to 8 eV, the mean ε₂ of the transitions between bands has a local peak of 68 at 1.4 eV. For light polarised in the direction in which the crystal conducts best, the ε₂ of the transitions between bands is already over 1 at 0.3 eV, the lowest energy that is looked at, so no onset is given. A clear window, in which it stays under 1 just above the plasmon, is looked for only where the plasmon lies under 5 eV.", "At 633 nm, by axis, ε is −37 + 38i at 39° from b, −34 + 40i at 24° from c and −1.1 + 31i along a. Depending on the polarisation, the reflectance runs from 61 to 81%, a contrast of 20 points.", "The absorption of a small sphere of it in water has no strong, clear peak between 0.5 and 5 eV, but rises to 60 μm² per μm³ by 5 eV. The sphere's plasmon needs ε₁ near −3.5 and a small ε₂.", "From 0.92 eV to 1.32 eV, ε₁ is negative for one polarisation and positive for another, and that is the widest of several such stretches. But to count as hyperbolic it has to be larger in size than ε₂ in both, and no such range is 0.05 eV wide. Within that stretch it comes nearest at 1.08 eV, where ε is −29 + 35i at 5° from a and 30 + 71i at 14° from c."]}, "run_times": {"this_property": ["r²SCAN single point with independent-particle optics (9 atoms, 486 k-points, 102 bands, k·p interpolation between the k-points): 68 s on 16 vCPUs (AMD EPYC)."]}}